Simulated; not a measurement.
{"formula": "PtCu15Au4", "space_group": "P4/mmm", "property": "electric field gradients and quadrupole couplings", "method": {"name": "r²SCAN", "program": "dft", "known_error": "In our tests on 74 crystals, 83 quadrupole couplings of various elements lay typically 10% from the measured ones, and within 25% four times in five, though small ones can be far off."}, "notes": ["Spin–orbit coupling is left out, which can move the gradients at and beside Pt and Au. In our tests it moved some heavy elements' by next to nothing, and Bi's in Bi₂Se₃ by over half."], "caution": "Some of these results are doubtful; see the notes after them.", "structure": {"cell": {"a": 3.729, "c": 18.551}, "sites": [["Pt", "1a", 0, 0, 0], ["Cu", "1c", 0.5, 0.5, 0], ["Cu", "2e", 0, 0.5, 0.5], ["Cu", "2h", 0.5, 0.5, 0.1977], ["Cu", "2h", 0.5, 0.5, 0.3992], ["Cu", "4i", 0, 0.5, 0.0971], ["Cu", "4i", 0, 0.5, 0.2985], ["Au", "2g", 0, 0, 0.1979], ["Au", "2g", 0, 0, 0.3993]], "relaxed_in": "r²SCAN", "starting_structure": "a calculated one from the Alexandria database"}, "values": {"sites": null}, "ground_state": {"method": "r²SCAN", "program": "dft", "energy_above_hull_meV_per_atom": 1, "magnetic_order": "none"}, "notes_on_the_results": {"notes": ["The gradients are for atoms at rest. Vzz is the tensor's principal value of largest size, in 10²¹ V/m², and η its asymmetry. C_Q is the size of eQVzz/h, for ¹⁹⁷Au, which has spin 3/2 and Q = +547 mb (Stone, IAEA, INDC(NDS)-0833, 2021). A site's number counts its element's sites in the structure's order. None is given as a value, since a gradient at Au didn't settle.", "The gradient at Au1 didn't settle, since its Vzz of about +0.06 changes by 0.23 on a coarser mesh of k-points.", "The gradient at Au2 didn't settle, since its Vzz of about −0.23 changes by 0.24 on a coarser mesh of k-points.", "Vzz at other sites: Pt +0.42, Cu1 +3.21, Cu2 +1.70, Cu3 +1.84, Cu4 +1.80, Cu5 +2.33, Cu6 +1.74. Vzz at Pt is unsure, since it changes much with the k-points.", "At another element's site that isn't called unsure, a coarser mesh of k-points may change the gradient by up to a quarter, or by 0.04 × 10²¹ V/m² where it is small."]}, "run_times": {"this_property": ["r²SCAN single point with electric field gradients, 2 runs (20 atoms, 800 eV cutoff): 42 s (507 k-points) and 1.8 min (864 k-points) on 16 vCPUs."]}}